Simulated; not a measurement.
{"formula": "RbLaSiSe4", "space_group": "P2_1", "property": "relaxed structure and formation energy", "method": {"name": "r²SCAN+rVV10", "program": "dft"}, "notes": ["A learned potential took the relaxation's first steps, and DFT finished it. No distortion of lower symmetry was looked for, except any that an order of spins or orbitals brings, so the crystal may be unstable against one.", "The hull is built from a list of measured and predicted phases of these elements, in the same method. Most of those were relaxed by a learned potential and then loosely by DFT, which in a few left the potential's cell as it was.", "A label such as Se1 counts that element's sites, in the structure's order.", "Our list of phases has no other structure of this formula, so none was compared.", "The gap in r²SCAN+rVV10 is typically 20 to 30% too narrow, by our tests."], "values": {"formation_energy_eV_per_atom": -1.513, "energy_above_hull_meV_per_atom": 0, "cohesive_energy_eV_per_atom": 4.47, "band_gap_eV": 2.6, "gap_is_direct": false, "least_direct_gap_eV": 2.7, "density_g_per_cm3": 4.52, "volume_Å3_per_atom": 29.86, "magnetic_order": "none", "dimensions_of_bonding": 3, "is_polar": true, "nearest_neighbours_Å": {"Si–Se": 2.24, "La–Se": 3.03, "Rb–Se": 3.45}, "neighbours": {"Rb": "8 Se at 3.45 to 3.72 Å [1 more Se at 4.34 Å]", "La": "9 Se (7 at 3.03 to 3.26 and 2 at 4.10 Å) and 3 Si (1 at 3.57, 1 at 3.61 and 1 at 3.94 Å)", "Si": "4 Se (1 at 2.24, 2 at 2.27 and 1 at 2.28 Å) [SiSe₄ tetrahedron, angles 104 to 114°]", "Se1": "1 Si at 2.24 Å, 1 La at 3.03 Å and 3 Rb (1 at 3.54, 1 at 3.57 and 1 at 3.72 Å)", "Se2": "1 Si at 2.28 Å, 4 La (1 at 3.05, 1 at 3.26 and 2 at 4.10 Å) and 1 Rb at 3.45 Å", "Se3 and Se4": "1 Si at 2.27 Å, 2 La at 3.07 to 3.12 Å and 2 Rb at 3.51 to 3.63 Å"}, "shortest_distances_of_other_pairs_Å": {"Rb–Si": 3.96}, "lowest_mixture_of_other_formulas": [{"formula": "Rb2Si2Se5", "space_group": "C2/c", "share_of_atoms": 0.643, "formation_energy_eV_per_atom": -0.971, "structure_is_from": "the Materials Project"}, {"formula": "La2Se3", "space_group": "Pnma", "share_of_atoms": 0.357, "formation_energy_eV_per_atom": -2.356, "structure_is_by_analogy": true}], "energy_above_that_mixture_meV_per_atom": -47}, "structure": {"cell": {"a": 6.783, "b": 7.007, "c": 9.289, "beta": 108.8}, "sites": [["Rb", "2a", 0.2304, 0, 0.4334], ["La", "2a", 0.2683, 0.0149, 0.9493], ["Si", "2a", 0.2937, 0.4872, 0.1841], ["Se", "2a", 0.1005, 0.4889, 0.34], ["Se", "2a", 0.0989, 0.4524, 0.9349], ["Se", "2a", 0.4708, 0.745, 0.7694], ["Se", "2a", 0.4945, 0.7539, 0.2188]], "relaxed_in": "r²SCAN+rVV10", "before_relaxation": {"source": "a guess, made by putting other elements into another crystal's structure, and relaxing or resizing it with learned potentials", "space_group": "P2_1", "cell": {"a": 6.816, "b": 7.058, "c": 9.437, "beta": 108.43}, "sites": [["Rb", "2a", 0.2365, 0, 0.4361], ["La", "2a", 0.2691, 0.0146, 0.9504], ["Si", "2a", 0.2916, 0.4903, 0.1797], ["Se", "2a", 0.0976, 0.4901, 0.3333], ["Se", "2a", 0.0987, 0.4608, 0.9351], ["Se", "2a", 0.4751, 0.749, 0.7747], ["Se", "2a", 0.4943, 0.7537, 0.2154]]}}, "notes_on_the_results": {"notes": ["Through its 9 Se, La shares faces with 2 La and 1 Si, edges with 2 La and 3 Si, and corners with 4 La. Through its 4 Se, Si shares a face with 1 La, and edges with 3 La. That count leaves out Rb.", "The formation energy is relative to bcc Rb, double hcp La, diamond Si and trigonal Se.", "The relaxed crystal is itself among the listed phases, one built by analogy with a form of KLaSiSe₄.", "No moments survive from a start with parallel spins.", "The band gap is indirect, from Γ to a point near k = (0.42, 0, −0.2). The least direct gap lies at the zone-boundary point k = (0.5, 0, −0.5). Here k is in the reciprocal axes of the conventional cell."], "on_the_method": {"known_error": "On compounds with a large volume per atom in our tests, it missed measured formation enthalpies by 0.06 eV per atom and volumes by 1.7% on average. Its competing phases and elements may have used any of our builds. Put on one zero, their energies agreed within 0.13 meV per atom in nine of ten, but about one magnetic run in fifty ended in another state."}}, "run_times": {"relaxation_and_ground_state": ["The learned potential PET-MAD, first guess at the structure, which DFT may not use (14 atoms): 11 s on 4 vCPUs (AMD EPYC).", "r²SCAN+rVV10 single point (14 atoms, 24 k-points, spin-polarised): 21 s on 4 vCPUs (AMD EPYC).", "r²SCAN+rVV10 single point (14 atoms, 96 k-points): 7 s on 16 vCPUs (AMD EPYC).", "r²SCAN+rVV10 relaxation (14 atoms, 24 k-points, 7 steps): 14 s on 16 vCPUs (Intel Xeon).", "r²SCAN+rVV10 single point with band energies, 3 runs (14 atoms, 24 k-points): from 12 s (bands at 20 k-points) to 52 s (bands at 85 k-points) on 16 vCPUs (Intel Xeon), summing to 83 s.", "Together these used 30 vCPU-minutes."]}}